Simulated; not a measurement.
{"formula": "CaCuMg30O32", "space_group": "P4/mmm", "property": "band gap", "method": {"name": "HSE06, without phonons or spin–orbit coupling", "program": "dft", "known_error": "In our tests on nine magnetic oxides of copper, HSE06's gap was always wider than the measured one, by 1.4 eV on average."}, "notes": ["Excitations within a partly filled d shell can absorb light far below this gap.", "The remaining notes are on the crystal's structure and ground state.", "r²SCAN can choose the wrong magnetic order, or give one to a crystal that really has none."], "structure": {"cell": {"a": 8.48, "c": 8.411}, "sites": [["Ca", "1a", 0, 0, 0], ["Cu", "1b", 0, 0, 0.5], ["Mg", "1c", 0.5, 0.5, 0], ["Mg", "1d", 0.5, 0.5, 0.5], ["Mg", "2e", 0, 0.5, 0.5], ["Mg", "2f", 0, 0.5, 0], ["Mg", "4j", 0.253, 0.253, 0], ["Mg", "4k", 0.2497, 0.2497, 0.5], ["Mg", "8s", 0.2543, 0, 0.2543], ["Mg", "8t", 0.2504, 0.5, 0.2506], ["O", "2g", 0, 0, 0.2674], ["O", "2h", 0.5, 0.5, 0.2502], ["O", "4i", 0, 0.5, 0.2509], ["O", "4l", 0.2616, 0, 0], ["O", "4m", 0.2588, 0, 0.5], ["O", "4n", 0.2521, 0.5, 0], ["O", "4o", 0.2513, 0.5, 0.5], ["O", "8r", 0.2495, 0.2495, 0.25]], "relaxed_in": "r²SCAN", "starting_structure": "a calculated one from the Materials Project"}, "values": {"band_gap_eV": 3.69, "gap_type": null, "least_direct_gap_eV": null, "sizes_of_the_largest_moments_within_atomic_spheres_μB": {"Cu": 0.75}}, "ground_state": {"method": "r²SCAN", "program": "dft", "energy_above_hull_meV_per_atom": 23, "band_gap_eV": 1.12, "magnetic_order": "antiferromagnetic"}, "notes_on_the_results": {"notes": ["Whether the gap is direct is left open, since the calculated cell, of 128 atoms, is nearly 64 copies of a smaller one, whose bands it folds together."]}, "run_times": {"this_property": ["HSE06 single point with band energies (128 atoms, 4 k-points, bands at 3 k-points, spin-polarised): 2.6 min on 32 vCPUs (Intel Xeon)."]}}